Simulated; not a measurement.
{"formula": "Cs2KRuCl6", "space_group": "Fm-3m", "property": "refractive index and optical absorption", "method": {"name": "r²SCAN+rVV10 by independent particles, moved to HSE06's gap, without excitons, local fields, phonons or spin–orbit coupling", "program": "dft", "known_error": "We have no test on magnets, and in our tests on 54 other crystals with direct gaps over 1.2 eV, it missed the refractive index measured below the gap by 3% on average."}, "notes": ["The onsets share the error of HSE06's gap. In our one test on a magnet of a 4d or 5d metal HSE06's gap was about 2 eV wider than the measured one, and in 44 magnetic insulators of 3d metals it missed by 0.7 eV on average.", "The remaining notes are on the crystal's structure and ground state.", "Without a U, the gap in r²SCAN+rVV10 of a compound with moments on an open d shell can be several times too narrow.", "r²SCAN+rVV10 can choose the wrong magnetic order, or give one to a crystal that really has none."], "caution": "Some of these results are doubtful; see the notes after them.", "structure": {"cell": {"a": 10.57}, "sites": [["Cs", "8c", 0.25, 0.25, 0.25], ["K", "4a", 0, 0, 0], ["Ru", "4b", 0.5, 0.5, 0.5], ["Cl", "24e", 0.2761, 0, 0]], "relaxed_in": "r²SCAN+rVV10", "starting_structure": "a calculated one from the Alexandria database"}, "values": {"refractive_index_at_long_wavelengths": 1.78, "electronic_permittivity": 3.15, "refractive_index_at_589_nm": 1.91, "abbe_number": null, "onset_of_direct_absorption_at_1_per_μm_eV": 2.19, "onset_above_band_gap_eV": 0.16, "onset_of_direct_absorption_at_10_per_μm_eV": 2.32, "direct_absorption_at_589_nm_per_μm": 0, "efficiency_of_an_ideal_solar_cell_0.5_μm_thick_by_direct_absorption_percent": 5.7}, "ground_state": {"method": "r²SCAN+rVV10", "program": "dft", "energy_above_hull_meV_per_atom": 11, "magnetic_order": "ferromagnetic", "kind_of_order_is_decided_in_this_method": false}, "notes_on_the_results": {"notes": ["Every transition is moved up by 1.51 eV, which makes the least direct gap 2.19 eV, as in HSE06. The band gap in HSE06 is 2.04 eV, and without phonons nothing is absorbed between the two.", "The transition across r²SCAN+rVV10's least direct gap, at X, is forbidden or nearly so: its Kane energy 2|p|²/m is under 0.01 eV. No transition at that point up to 3.0 eV higher has a mean Kane energy of 1 eV.", "Up to 9 eV, the mean ε₂, smoothed by 0.1 eV, has peaks of 0.81 at 2.3 eV, 1.2 at 4.7 eV, 3.6 at 6.1 eV and 5.2 at 7.5 eV.", "The mean index doesn't rise from 656 nm to 486, where it is 1.84 and 1.72, so it has no Abbe number.", "Sunlight (AM1.5G) offers 13.7 mA/cm² above the band gap of 2.04 eV, of which a film 500 nm thick on a mirror, with no reflection at its front, absorbs 3.6 by direct transitions. With only the radiative loss of a perfect absorber with that gap, a film's efficiency would be 5.7%. That is as uncertain as the absorption near the edge.", "The shift exceeds the gap that it corrects, so the strength of the absorption near the edge is uncertain. Where that absorption is strong, the index is uncertain too, even at long wavelengths. In a magnet one shift for all transitions is crude, and those within an ion's own shell, which colour many such crystals, are missing. Its magnetic order, with its orbitals, has less symmetry than the given structure, and so adds to any difference between polarisations. Domains, or warmth, would average that part out.", "The order of its spins splits polarisations that the given structure makes alike, so the spread of the onsets is unsure, and the birefringence may owe something to that order.", "The remaining notes are on the crystal's structure and ground state.", "A distortion to a lower symmetry shifts atoms by up to 0.01 Å, which is averaged out in the structure that is given.", "The ground state leaves out spin–orbit coupling, which is strong on Ru, and can change or remove the moments, and with them the order and any gap."]}, "run_times": {"this_property": ["HSE06 single point with band energies (10 atoms, 3×3×3 k-mesh, bands at 3 k-points, spin-polarised): 12 s on 16 vCPUs (AMD EPYC).", "r²SCAN+rVV10 single point with independent-particle optics (10 atoms, 5×5×5 k-mesh, 101 bands, k·p interpolation between the k-points, spin-polarised): 1.8 min on 4 vCPUs (Intel Xeon).", "r²SCAN+rVV10 single point with independent-particle optics (10 atoms, 5×5×5 k-mesh, 1 k-point for the optics, 22 empty bands, spin-polarised): 2.0 min on 4 vCPUs (Intel Xeon).", "Together these used 18 vCPU-minutes."]}}